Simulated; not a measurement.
{"formula": "Cs3KSb2O5", "space_group": "Cm", "property": "refractive index and optical absorption", "method": {"name": "r²SCAN+rVV10 by independent particles, moved to HSE06's gap, without excitons, local fields, phonons or spin–orbit coupling", "program": "dft", "known_error": "In our tests on 54 crystals with direct gaps over 1.2 eV, it missed the refractive index measured below the gap by 3% on average, while Abbe numbers were about a quarter too high, and absorption near the edge was often only half the measured."}, "notes": ["If p, d or f levels of Sb form a band edge, spin–orbit coupling mixes them, which can brighten a weak or forbidden transition, though not one that parity forbids, and can shrink the spread between polarisations.", "The onsets share the error of HSE06's gap. In our tests on 31 oxides and halides of Zn, Cd, Ga, In, Ge, Sn or Sb, HSE06's gap was nearly always narrower than the measured one, by 0.55 eV on average.", "Coordinates of k are in the reciprocal axes of the conventional cell.", "The remaining notes are on the crystal's structure and ground state.", "The gap in r²SCAN+rVV10 is typically 20 to 30% too narrow, by our tests."], "values": {"refractive_index_at_long_wavelengths": 1.83, "electronic_permittivity": 3.34, "refractive_index_at_589_nm": 1.88, "refractive_index_at_589_nm_by_polarisation": {"at 20° from a": 1.84, "at 30° from c": 1.9, "along b": 1.91}, "birefringence_at_long_wavelengths": 0.059, "birefringence_at_589_nm": 0.071, "abbe_number": 21, "onset_of_direct_absorption_at_1_per_μm_eV": 3.99, "onset_above_band_gap_eV": 0.03, "onset_of_direct_absorption_at_10_per_μm_eV": 4.14, "direct_absorption_at_589_nm_per_μm": 0, "efficiency_of_an_ideal_solar_cell_0.5_μm_thick_by_direct_absorption_percent": 0.0}, "structure": {"cell": {"a": 10.269, "b": 6.817, "c": 7.853, "beta": 99.93}, "sites": [["Cs", "2a", 0, 0, 0], ["Cs", "2a", 0.0184, 0, 0.5254], ["Cs", "2a", 0.3338, 0, 0.3529], ["K", "2a", 0.6688, 0, 0.6445], ["Sb", "2a", 0.3592, 0, 0.8507], ["Sb", "2a", 0.6644, 0, 0.1806], ["O", "2a", 0.5562, 0, 0.9402], ["O", "4b", 0.088, 0.2865, 0.2867], ["O", "4b", 0.357, 0.2178, 0.6963]], "relaxed_in": "r²SCAN+rVV10", "starting_structure": "a calculated one from the Open Quantum Materials Database"}, "ground_state": {"method": "r²SCAN+rVV10", "program": "dft", "energy_above_hull_meV_per_atom": 21, "magnetic_order": "none"}, "notes_on_the_results": {"notes": ["Every transition is moved up by 0.76 eV, which makes the least direct gap 3.99 eV, as in HSE06. The band gap in HSE06 is 3.96 eV, and without phonons nothing is absorbed between the two.", "The transition across r²SCAN+rVV10's least direct gap, at a point near k = (0, 0.25, 0.5), is weak: its Kane energy 2|p|²/m is 0.40 eV, as a mean over polarisations. The first transition at that point whose mean Kane energy is 1 eV or more lies 2.24 eV higher.", "Some polarisation reaches 1 per μm at 3.99 eV, and at 4.09 eV all of them do, a spread of 0.11 eV. The first polarisation lies along b and the last at 39° from a, 90° apart.", "Up to 11 eV, the mean ε₂, smoothed by 0.1 eV, has peaks of 2.0 at 4.5 eV, 2.3 at 5.2 eV, 2.8 at 7.5 eV and 3.2 at 8.4 eV."]}, "run_times": {"this_property": ["HSE06 single point with band energies (11 atoms, 18 k-points, bands at 6 k-points): 19 s on 16 vCPUs (Intel Xeon).", "r²SCAN+rVV10 single point with independent-particle optics (11 atoms, 72 k-points, 36-point k-mesh for the optics, 98 bands, k·p interpolation between the k-points): 70 s on 4 vCPUs (Intel Xeon).", "r²SCAN+rVV10 single point with independent-particle optics (11 atoms, 72 k-points, 1 k-point for the optics, 23 empty bands): 66 s on 4 vCPUs (Intel Xeon).", "Together these used 14 vCPU-minutes."]}}